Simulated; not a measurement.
{"formula": "Co3OF5", "space_group": "P-1", "property": "band gap and magnetic moments under pressure", "method": {"name": "r²SCAN+U (U = 2.3 eV on Co), from cells of slightly less and more volume with the shape and atoms relaxed, at 0 K", "program": "dft", "known_error": "In our tests of r²SCAN on nine mostly stiff crystals without moments, the gap's dE/d ln V was on average 1.0 eV from the measured one and its dE/dP 7 meV per GPa, though a soft crystal's error per GPa can be many times that, and those tests say nothing of a magnet's slopes."}, "notes": ["The remaining notes are on the crystal's structure and ground state.", "In our tests on five chlorides and bromides, the gap in r²SCAN with a U was up to 1.5 eV too narrow. We have tested no fluoride, whose gap may be several eV too narrow.", "r²SCAN+U can choose the wrong magnetic order, or give one to a crystal that really has none."], "structure": {"cell": {"a": 5.579, "b": 5.625, "c": 7.393, "alpha": 72.1, "beta": 72.54, "gamma": 69.96}, "sites": [["Co", "1a", 0, 0, 0], ["Co", "1b", 0, 0, 0.5], ["Co", "2i", 0.326, 0.327, 0.1728], ["Co", "2i", 0.3706, 0.2989, 0.6667], ["O", "2i", 0.3557, 0.9694, 0.3333], ["F", "2i", 0.0598, 0.6135, 0.6669], ["F", "2i", 0.1076, 0.1065, 0.6998], ["F", "2i", 0.2324, 0.2376, 0.9598], ["F", "2i", 0.3063, 0.6931, 0.003], ["F", "2i", 0.4293, 0.4371, 0.3717]], "relaxed_in": "r²SCAN+U (U = 2.3 eV on Co)", "starting_structure": "a calculated one from the Materials Project"}, "values": {"gap_slope_with_pressure_meV_per_GPa": -26.0, "gap_slope_with_log_volume_eV": 3.19, "least_direct_gap_slope_with_log_volume_eV": 2.79, "log_moment_slope_with_log_volume": 0.19, "hydrostatic_bulk_modulus_GPa": 123}, "ground_state": {"method": "r²SCAN+U", "program": "dft", "energy_above_hull_meV_per_atom": 43, "band_gap_eV": 1.31, "magnetic_order": "ferrimagnetic", "kind_of_order_is_decided_in_this_method": false}, "notes_on_the_results": {"notes": ["With 2% less and more volume (steps of 0.02 in ln V), and the shape and atoms relaxed, in the same magnetic order, the pressure changes by +2.57 and −2.34 GPa, which is a bulk modulus of 123 GPa. Each 1% of volume changes a by 0.34%, b by 0.34% and c by 0.41%, and the angles too.", "The r²SCAN+U gap changes by −63 meV when squeezed and by +65 meV when stretched, so dE/d ln V is 3.19 eV and dE/dP is −26.0 meV per GPa.", "The least direct gap changes by −55 meV when squeezed and by +56 meV when stretched, so its dE/d ln V is 2.79 eV and its dE/dP is −22.7 meV per GPa.", "The integral of the spin density's size, which is 1.04 μB per atom, changes by −0.38% when squeezed and by +0.36% when stretched, so d ln m/d ln V is 0.19. The net moment doesn't change."]}, "run_times": {"this_property": ["r²SCAN+U relaxation in a fixed cell, 9 runs (18 atoms, 210 k-points, spin-polarised): from 82 s (2 steps) to 6.5 min (5 steps) on 16 vCPUs, summing to 34 min.", "r²SCAN+U single point with band energies, 3 runs (18 atoms, 210 k-points, spin-polarised): from 51 s (bands at 97 k-points) to 2.3 min (bands at 100 k-points) on 16 vCPUs (Intel Xeon), summing to 4.8 min.", "Together these used 10 vCPU-hours."]}}